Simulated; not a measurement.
{"step": "Ge• + H₂ → Ge–H + H", "site": "a dangling bond on Ge, backed by three O", "place": "5.9 Å into the amorphous GeO₂ from interface 2, Ge(111) under GeO₂", "stack": "GeO₂ on Ge(111)", "series": ["the step X• + H₂ → X–H + H (X is the site's own atom), at the dangling bonds in a stack of GeO₂ on Ge(111)"], "model": "The clean cell has 187 atoms and is 12.0 × 10.6 Å in the plane. It repeats 16 Å of Ge and 12 Å of amorphous GeO₂, with no vacuum. In the plane the Ge has r²SCAN's lattice constant (a = 5.677 Å). The film is one small, fully bonded network of about 3.7 g/cm³, which stands in for the glass. The channel's atoms with one, two and three bonds to O number 7, 0 and 1 at interface 1, and 7, 0 and 1 at interface 2. The cell is one of 48 networks that were annealed by switching bonds under a model of springs, with four H atoms on chosen sorts of site. The learned potential PET-MAD relaxed the lowest, and r²SCAN chose among eight for a low energy, a clean gap, a small field in the channel and a usual density. The cell was aged until 47 anneals and pushes with PET-MAD proposed nothing that r²SCAN put 0.01 eV lower. r²SCAN then relaxed its atoms and its period. A real interface has many local structures, and this is only one.", "method": "Plane-wave PAW DFT in our DFT code, with waves that fade out about a cutoff of 510 eV and end at 561, the one k-point (¼, ¼, ¼) and 0.01 eV of Gaussian smearing. A model of springs sketched routes for this step, with its possible partners and the sides from which they meet. A learned potential followed those, and proposed 2 routes. The meta-GGA r²SCAN took a single point at each one's top, and relaxed the ends of each, with all atoms free in a fixed lattice. It ran a climbing-image nudged elastic band of five inner images on 2 of them, and the one with about the lowest top is given, with a preference for the named bonds and for low ends. The screened hybrid HSE06 then relaxed that route's ends and band again. The values in the double range-separated hybrid HISS and the long-range corrected hybrid LC-ωPBE are single points on HSE06's structures. The values in r²SCAN+rVV10 and the GGA RPBE are single points on r²SCAN's structures. The periodic images of each stage's fitted dipole are removed by this study's own model of layered dielectrics. Every functional's start, top and end were solved with a search for lower electronic states. This is one step at one site of one model, and another mechanism can be lower. The energies have no vibrations, tunnelling or temperature.", "known_errors": "Against 10 measured activation energies of H₂'s reaction with dangling bonds and of the H's loss, with zero-point terms, HSE06 was 0.35 eV off on average (16% of their size). That missed our marks, but beat predicting no change between like cases. The others' mean misses were: HISS 0.36 eV (17%), r²SCAN 0.39 eV (18%). At the Si and Ge of a channel, its barriers counted from H₂ in the gas were on average 0.33 eV too low (21%), and its energies to free an H atom 0.48 eV too high (18%). Some of the measured barriers count from H₂ dissolved in the oxide, which could move that first error by 0.1 eV (6%) either way. Those are all in Si, SiGe, SiC or SiO₂, and no other material's, passivant's or step's energy was checked. In 162 cases drawn at random, a wider search from another seed found a top over 0.1 eV lower in r²SCAN for 11, by up to 1.05 eV (65% of its barrier). In 124 cases, VASP's r²SCAN barrier on the same structures differed by 0.01 eV on average (0.9%). A site alone was relaxed once from the clean stack's structure, with no search for lower forms. ", "conventions": "The reaction energy is the end's less the start's. Each is this route's own local minimum, with the reactants or the products side by side, and their lowest form can lie well under it. Atoms keep their numbers in the clean stack, but for added ones and the site's own H, which follow those, and z runs across the layers. Each near atom is given in one periodic image, so a bond may cross the cell's edge. An IAO charge is an atom's charge in our DFT code's intrinsic atomic orbitals.", "bonds_in_HSE06": {"broken": ["H188–H189"], "formed": ["Ge93–H188"]}, "barrier_eV": {"HSE06": 1.1, "HISS": 1.01, "LC-ωPBE": 1.01, "r²SCAN": 1.07, "r²SCAN+rVV10": 1.05, "RPBE": 1.42}, "reverse_barrier_eV": {"HSE06": 0.11, "HISS": 0.17, "LC-ωPBE": 0.19, "r²SCAN": 0.06, "r²SCAN+rVV10": 0.07, "RPBE": 0.03}, "reaction_energy_eV": {"HSE06": 0.99, "HISS": 0.85, "LC-ωPBE": 0.83, "r²SCAN": 1.0, "r²SCAN+rVV10": 0.98, "RPBE": 1.38}, "eV over the neutral dangling bond alone and H₂ in the gas": {"start": {"HSE06": 0.01, "HISS": -0.01, "LC-ωPBE": 0.01, "r²SCAN": -0.02, "r²SCAN+rVV10": -0.11, "RPBE": 0.09}, "top": {"HSE06": 1.1, "HISS": 1.0, "LC-ωPBE": 1.03, "r²SCAN": 1.04, "r²SCAN+rVV10": 0.94, "RPBE": 1.51}, "end": {"HSE06": 0.99, "HISS": 0.83, "LC-ωPBE": 0.84, "r²SCAN": 0.98, "r²SCAN+rVV10": 0.87, "RPBE": 1.47}}, "eV over the neutral passivated site alone and a free H atom": {"start": {"HSE06": -0.91, "HISS": -0.78, "LC-ωPBE": -0.76, "r²SCAN": -1.07, "r²SCAN+rVV10": -1.13, "RPBE": -1.18}, "top": {"HSE06": 0.19, "HISS": 0.23, "LC-ωPBE": 0.26, "r²SCAN": -0.01, "r²SCAN+rVV10": -0.08, "RPBE": 0.24}, "end": {"HSE06": 0.08, "HISS": 0.06, "LC-ωPBE": 0.07, "r²SCAN": -0.07, "r²SCAN+rVV10": -0.15, "RPBE": 0.2}}, "reaction_energy_between_the_separated_parts_eV": {"HSE06": 0.91, "HISS": 0.77, "LC-ωPBE": 0.77, "r²SCAN": 1.05, "r²SCAN+rVV10": 1.02, "RPBE": 1.27}, "agreement_of_the_functionals": {"spread_of_the_barrier": "0.41 eV, or 37% of HSE06's barrier", "all_give_the_reaction_energy_one_sign": true}, "paths": {"HSE06": {"distance_along_it_angstrom": [0.0, 1.32, 3.04, 4.99, 6.16, 7.66, 8.64], "uncorrected_energy_eV": [0.0, 0.01, 0.14, 0.13, 0.18, 1.1, 0.99], "lengths_angstrom": {"Ge93–H188": [3.75, 3.55, 2.91, 3.02, 2.61, 1.55, 1.51], "H188–H189": [0.74, 0.75, 0.75, 0.74, 0.74, 1.41, 2.43]}}, "r²SCAN": {"distance_along_it_angstrom": [0.0, 1.39, 3.24, 5.12, 6.15, 7.58, 8.51], "uncorrected_energy_eV": [0.0, 0.01, 0.14, 0.08, 0.12, 1.07, 1.0], "lengths_angstrom": {"Ge93–H188": [3.72, 3.39, 2.9, 3.05, 2.76, 1.54, 1.51], "H188–H189": [0.74, 0.74, 0.74, 0.74, 0.74, 1.51, 2.47]}}}, "hydrogen's_vibrations_in_r²SCAN": {"moving_atoms_with_all_others_held": ["H188", "H189"], "harmonic_modes_per_cm": {"start": [38, 114, 172, 214, 228, 4403], "top": ["573i", 190, 365, 626, 745, 1889], "end": [173, 264, 295, 673, 711, 2226], "H₂ in the gas": [4437]}, "zero_point_energy_to_add_eV": {"barrier": {"H": -0.084, "D": -0.059}, "top_over_H₂_in_the_gas": {"H": -0.04, "D": -0.03}, "reverse_barrier": {"H": -0.033, "D": -0.023}, "reaction_energy": {"H": -0.051, "D": -0.036}}}, "rates": {"about": "Estimates as (kT/h) exp(−barrier/kT), with any zero-point term above, and with no entropy or tunnelling. They are for atoms that already lie as at that end, so the supply of a reactant isn't in them. A barrier under 0.15 eV has none, nor has a path with no top between its ends, or an end that is held or that lies over a dip. The isotope ratio is from the harmonic partition functions of the modes above. An error of 0.1 eV is a factor of 18 at 125 °C, and of 6 at 400 °C.", "forward at 125 °C": {"log10_per_second": {"HSE06": 0.1, "HISS": 1.2, "LC-ωPBE": 1.2, "r²SCAN": 0.4, "r²SCAN+rVV10": 0.7, "RPBE": -4.0}, "spread_in_decades": 5.2, "rate_over_that_with_D_for_every_moving_H": 4.1}, "forward at 400 °C": {"log10_per_second": {"HSE06": 5.5, "HISS": 6.2, "LC-ωPBE": 6.2, "r²SCAN": 5.8, "r²SCAN+rVV10": 5.9, "RPBE": 3.1}, "spread_in_decades": 3.1, "rate_over_that_with_D_for_every_moving_H": 2.7}, "reverse at 125 °C": {"log10_per_second": {"LC-ωPBE": 10.9}, "rate_over_that_with_D_for_every_moving_H": 1.7}, "reverse at 400 °C": {"log10_per_second": {"LC-ωPBE": 12.0}, "rate_over_that_with_D_for_every_moving_H": 1.6}}, "electrons_in_HSE06": {"gap of Ge, eV": 0.67, "start": {"iao_charges": {"H188": 0.0, "H189": 0.0, "Ge93": 1.27}, "hirshfeld_spins": {"Ge93": 0.6, "O180": 0.13, "O146": 0.11}, "localised orbitals over the valence edge of Ge": [{"eV": -1.46, "spin": "up", "filling": 1.0, "largest_shares": {"Ge93": 0.37, "O180": 0.1, "O146": 0.09, "O155": 0.06}}, {"eV": 1.1, "spin": "down", "filling": 0.0, "largest_shares": {"Ge93": 0.46, "O180": 0.11, "O146": 0.09}}]}, "top": {"iao_charges": {"H188": -0.08, "H189": 0.01, "Ge93": 1.39}, "hirshfeld_spins": {"H189": 0.65, "Ge93": 0.12}, "localised orbitals over the valence edge of Ge": [{"eV": -1.57, "spin": "up", "filling": 1.0, "largest_shares": {"H189": 0.31, "H188": 0.08, "Ge93": 0.05}}]}, "end": {"iao_charges": {"H188": -0.08, "H189": 0.01, "Ge93": 1.4}, "hirshfeld_spins": {"H189": 0.8}}}, "ends_in_HSE06": {"start": [{"atom": "H188", "bonds_angstrom": {"H189": 0.744}}, {"atom": "H189", "bonds_angstrom": {"H188": 0.744}}, {"atom": "Ge93", "bonds_angstrom": {"O155": 1.756, "O146": 1.766, "O180": 1.79}, "bond_angles_degrees": [104.6, 106.0, 108.1]}], "end": [{"atom": "H188", "bonds_angstrom": {"Ge93": 1.507}}, {"atom": "H189", "bonds_angstrom": {}}, {"atom": "Ge93", "bonds_angstrom": {"H188": 1.507, "O155": 1.744, "O146": 1.752, "O180": 1.769}, "bond_angles_degrees": [103.9, 106.7, 108.7, 109.7, 113.4, 114.1]}]}, "near_atoms_in_HSE06_angstrom": {"start": {"H189": [-3.3, 0.29, -0.67], "H188": [-3.11, -0.12, -1.25], "O163": [-1.61, -0.31, 1.86], "O162": [0.34, 1.7, 2.0], "Ge93": [-0.05, 1.93, -1.99], "O127": [2.57, -1.58, -0.49], "O177": [-1.09, -1.54, -2.56], "O146": [0.77, 0.63, -2.86], "Ge101": [-1.44, -1.94, 2.47], "O176": [-1.56, -2.96, 1.06], "Ge100": [0.22, -0.88, -3.5], "O136": [1.15, -3.57, 1.03], "O185": [-2.35, 2.36, 2.0], "O155": [-1.57, 2.19, -2.84], "Ge98": [0.9, 3.35, 1.92], "H96": [-2.97, -2.72, -0.39], "O156": [0.38, 4.02, 0.42], "O137": [-0.32, -3.87, -1.31], "Ge107": [-0.38, -4.05, 0.4], "Ge109": [-1.64, -3.14, -2.18], "O180": [0.98, 3.36, -2.23], "O95": [-3.13, -3.03, -1.3], "Ge111": [1.32, 4.51, -0.98], "Ge102": [-2.01, 2.33, -4.51], "O134": [-5.19, 2.02, 0.15], "Ge118": [-5.39, 2.07, 1.89], "O135": [-0.67, 2.4, -5.6], "O133": [-5.38, 0.96, -3.5], "Ge104": [-5.66, 3.23, -1.05]}, "top, those over 0.1 Å from the start": {"H189": [0.0, 0.0, 0.0], "H188": [-0.18, 1.25, -0.63], "O146": [0.78, 0.68, -3.04]}, "end, those over 0.1 Å from the start": {"H189": [0.16, -0.77, -0.07], "H188": [-0.37, 1.54, -0.57]}}, "other_routes_in_r²SCAN": ["Its top lies 0.03 eV over the given one's."], "run_times": ["r²SCAN relaxation in our DFT code (187 atoms): 116 s on 16 vCPUs (AMD EPYC).", "r²SCAN single point with a search for lower states in our DFT code, 5 runs (186 to 188 atoms): 158 to 1,179 s each on 16 vCPUs (AMD EPYC, Intel Xeon).", "sketches of the reaction's routes from a model of springs: 4 s on 2 vCPUs (AMD EPYC).", "searches for saddles and their ends with a learned potential, and not DFT (188 atoms): 141 s on one shared H100.", "r²SCAN single point in our DFT code, 2 runs (188 atoms): 135 to 138 s each on 16 vCPUs (AMD EPYC, Intel Xeon 6975P-C).", "r²SCAN relaxation of a reaction's end in our DFT code, 5 runs (186 to 188 atoms): 417 to 689 s each on 16 vCPUs (AMD EPYC 9755, Intel Xeon, Intel Xeon 6975P-C).", "r²SCAN elastic band in our DFT code, 2 runs (188 atoms): 2,083 to 4,373 s each on 32 vCPUs (AMD EPYC, AMD EPYC 9755).", "HSE06 relaxation in our DFT code (187 atoms): 456 s on 16 vCPUs (AMD EPYC).", "HSE06 single point with a search for lower states in our DFT code, 5 runs (186 to 188 atoms): 43 to 80 s each on one H100.", "HSE06 relaxation of a reaction's end in our DFT code, 2 runs (188 atoms): 1,065 to 1,633 s each on 32 vCPUs (Intel Xeon).", "HSE06 elastic band in our DFT code (188 atoms): 319 s on one H100.", "HSE06 relaxation of a reaction's end in our DFT code (186 atoms): 24 s on one H100.", "HISS single point with a search for lower states in our DFT code, 4 runs (186 to 188 atoms): 55 to 96 s each on one H100.", "HISS single point with a search for lower states in our DFT code (187 atoms): 71 s on one H200.", "RPBE single point with a search for lower states in our DFT code, 5 runs (186 to 188 atoms): 281 to 711 s each on 16 vCPUs (Intel Xeon).", "r²SCAN+rVV10 single point with a search for lower states in our DFT code, 5 runs (186 to 188 atoms): 275 to 759 s each on 16 vCPUs (Intel Xeon, Intel Xeon 6975P-C).", "LC-ωPBE single point with a search for lower states in our DFT code, 5 runs (186 to 188 atoms): 85 to 164 s each on one H100.", "r²SCAN displacements of hydrogen in our DFT code, 3 runs (188 atoms): 811 to 2,867 s each on 16 vCPUs (AMD EPYC, Intel Xeon)."]}